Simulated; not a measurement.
{"formula": "GeP2", "space_group": "Pbam", "property": "point defect", "of": {"defect": "interstitial H"}, "method": {"name": "HSE06 supercell at one k-point, with the atoms held where r²SCAN+rVV10 left them after a search in PBEsol, and corrected for its size", "program": "VASP 6.6.1, with our DFT code for the band gap and the permittivities, and pydefect 0.10.1 for the correction"}, "notes": ["Charges from +1 to −1 were calculated, in a supercell of 72 atoms whose images lie 10.1 Å apart. There, at one mean-value k-point, away from Γ, VASP relaxed 13 defect structures with PBEsol, and then, with r²SCAN+rVV10, the best at each charge that the defect held. A relaxation stops, often at its first step in the second functional, once it is predicted to gain under 4 meV more in the first or 8 meV in the second, and that gain is counted. One that runs out of steps may have up to 50 meV left. The size correction (after Kumagai and Oba) uses a static permittivity of 9.5 to 12.1 by axis.", "Only its likeliest places were calculated, so a lower one may have been missed. Only the nearest neighbours are listed, so longer bonds may be left out.", "The remaining notes are on the crystal's structure and ground state.", "The gap in r²SCAN+rVV10 is typically 20 to 30% too narrow, by our tests."], "caution": "The crystal's structure or ground state is in some doubt; see the notes after the results.", "structure": {"cell": {"a": 10.056, "b": 14.477, "c": 3.504}, "sites": [["Ge", "4g", 0.0849, 0.1429, 0], ["Ge", "4h", 0.1978, 0.7686, 0.5], ["P", "4g", 0.1561, 0.2957, 0], ["P", "4g", 0.2242, 0.5486, 0], ["P", "4h", 0.0542, 0.8959, 0.5], ["P", "4h", 0.1123, 0.6121, 0.5]], "relaxed_in": "r²SCAN+rVV10", "starting_structure": "a guess, made by putting other elements into another crystal's structure, and relaxing or resizing it with learned potentials"}, "values": {"host_band_gap_eV": 1.64, "stable_charges": [1, -1], "transition_levels": [{"charges": "+1/-1", "above_valence_band_eV": 1.24, "below_conduction_band_eV": 0.4}]}, "ground_state": {"method": "r²SCAN+rVV10", "program": "our DFT code", "energy_above_hull_meV_per_atom": 3, "magnetic_order": "none"}, "notes_on_the_results": {"notes": ["VASP then ran HSE06 on three of the defect's structures and on the perfect cell, with the atoms held. Those are the states that were stable in r²SCAN or might become so, and the hybrid hasn't tested any other charge. The valence-band top is the perfect cell's highest level, moved by r²SCAN's step from its k-point to the true top, and the gap of 1.6 eV is HSE06's by our DFT code.", "As the Fermi level rises through the gap, the defect's charge goes from +1 to −1. (+1/−1) lies 1.24 eV above the valence-band top and 0.40 eV below the conduction-band bottom. It takes more than one electron at once (negative U), and there the charge 0 lies 0.11 eV higher.", "Counting from the valence-band top, the study from r²SCAN+rVV10's energies, in the same gap, has (+1/−1) at 1.18 eV.", "At a charge of +1, it has 1 P at 1.39 Å. At a charge of −1, it has 1 P at 1.40 Å, and one P atom has moved 0.9 Å towards it.", "The remaining notes are on the crystal's structure and ground state.", "Learned potentials relaxed some other structures of this formula and put them higher, and DFT didn't calculate them, so one may still be lower."], "on_the_method": {"known_error": "This sort of defect wasn't checked systematically, but donors' levels deeper than 0.1 eV were 0.3 eV from measured ones on average, and anion vacancies' 0.5 eV."}}, "run_times": {"this_property": ["Our DFT code, r²SCAN single point (24 atoms, 20 k-points): 12 s on 4 vCPUs (AMD EPYC).", "Our DFT code, r²SCAN single point (24 atoms, 84 k-points): 12 s on 16 vCPUs (AMD EPYC).", "Our DFT code, r²SCAN single point with band energies, 2 runs (24 atoms, 20 k-points): 8 s (bands at 14 k-points) and 15 s (bands at 43 k-points) on 16 vCPUs (AMD EPYC).", "Our DFT code, r²SCAN single point with band energies, 2 runs (24 atoms, 20 k-points): 14 s (bands at 7 k-points) and 17 s (bands at 12 k-points) on 4 vCPUs (AMD EPYC).", "Our DFT code, HSE06 single point with band energies (24 atoms, 32 k-points, bands at 3 k-points): 3.4 min on 32 vCPUs (Intel Xeon).", "Our DFT code, r²SCAN single point with band energies (24 atoms, 32 k-points, bands at 4 k-points): 28 s on 4 vCPUs (Intel Xeon).", "Our DFT code, r²SCAN DFPT Γ-point phonons, permittivity and Born charges with their ground state (24 atoms, 60 k-points, further k-points of its own for the field's response): 7.1 min on 16 vCPUs (Intel Xeon).", "pydefect, finite-size charge corrections, 15 runs: 2 to 3 s each on 4 vCPUs (AMD EPYC), summing to 33 s.", "Its runs, timed or not, include those on the perfect crystal, and the semilocal search for the defect's structures."]}}